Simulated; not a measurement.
{"formula": "YSi2", "space_group": "I4_1/amd", "property": "plasma frequency and Fermi velocity", "method": {"name": "r²SCAN", "program": "The DFT code and BoltzTraP2 26.3.1", "known_error": "In our tests on 28 metals, its plasma frequencies missed the measured ones by 13% in the median and were mostly too high, most of all in the magnets Fe and FeSn, at 1.7 and 2.6 times the measured."}, "notes": ["BoltzTraP2 interpolated the bands from 525 irreducible k-points. The sums over the Fermi surface are at 300 K, without spin–orbit coupling. The plasma frequency is Drude's, unscreened. All electrons are taken to have one mean free path λ, which isn't calculated. Correlations that make electrons heavier are left out."], "caution": "The crystal's structure or ground state is in some doubt; see the notes after the results.", "structure": {"origin_choice": 2, "cell": {"a": 3.99, "c": 14.439}, "sites": [["Y", "4a", 0, 0.75, 0.125], ["Si", "8e", 0, 0.25, 0.2925]], "relaxed_in": "r²SCAN", "starting_structure": "a calculated one from the Materials Project"}, "values": {"plasma_frequency_eV": 5.55, "rms_fermi_velocity_1e5_m_per_s": 7.44, "resistivity_times_mean_free_path_1e-16_ohm_m2": 12.5, "lowest_plasma_frequency_eV": 5.14, "highest_plasma_frequency_eV": 6.3, "resistivity_times_mean_free_path_along_best_axis_1e-16_ohm_m2": 10.4, "resistivity_times_mean_free_path_along_worst_axis_1e-16_ohm_m2": 13.8}, "ground_state": {"method": "r²SCAN", "program": "dft", "energy_above_hull_meV_per_atom": 78, "magnetic_order": "none"}, "notes_on_the_results": {"notes": ["The plasma frequency is 5.14 eV in the ab plane and 6.30 along c, with a root mean square of 5.55.", "The resistivity times λ is 13.8 × 10⁻¹⁶ Ω m² in the ab plane and 10.4 along c, with a harmonic mean of 12.5.", "The remaining notes are on the crystal's structure and ground state.", "Learned potentials relaxed some other structures of this formula and put them higher, and DFT didn't calculate them, so one may still be lower."]}, "run_times": {"this_property": ["r²SCAN single point with band energies, 2 runs (6 atoms, 400 k-points): 8 s (bands at 161 k-points) and 16 s (bands at 87 k-points) on 4 vCPUs.", "r²SCAN single point with band energies, 3 runs (6 atoms, 400 k-points): from 4 s to 15 s (both of those: bands at 320 k-points) on 16 vCPUs, summing to 25 s.", "BoltzTraP2, band interpolation and Boltzmann transport, 3 runs (6 atoms, 3 bands): from 9 s (161 irreducible k-points) to 12 s (525 irreducible k-points) on 4 vCPUs (AMD EPYC), summing to 32 s.", "Together these used 10 vCPU-minutes."]}}